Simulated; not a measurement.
{"series": "XPS lines: Impurities in place of O at interface 1, in a stack of orthorhombic Hf₀.₅Zr₀.₅O₂ between W(001) electrodes with 6.0 more O per nm², by the element", "what_changes": "the element. The atom with the hole differs too, as each member says", "about": "These values are gathered from the members' own records, and the series may have further members that aren't given here. A pair of members is compared in the methods that have both. The methods disagree on it if two put it in opposite orders, each by more than any stated margin, and it's otherwise too close to tell if one is within that margin. Signs are counted likewise. A percentage is null where the mean size is within the margin. Agreement between methods doesn't show that they're right.", "quantities": [{"quantity": "the change that the defect makes in an atom's O 1s binding energy, in eV", "methods_and_checks": ["XPS binding energies by ΔSCF in VASP 6.6.1, with plane waves to 420 eV and PAW potentials, in the meta-GGA r²SCAN, the meta-GGA LAK and the GGA PBEsol, each self-consistent. A binding energy is the total energy with one core electron taken from one atom, less the ground state's, with the atoms held. The valence electrons relax about the hole. The hole is spherical and has no spin, and the other core electrons are frozen, so there are no multiplets, spin–orbit splittings, satellites or widths. The structures were relaxed beforehand in our DFT code's r²SCAN. The runs have the one k-point (¼, ¼, 0), 0.2 eV of Gaussian smearing and no spin. The electron goes to the Fermi level, so the cell stays neutral. The hole's periodic images are removed by this study's own model of a Gaussian charge between grounded plates, with the oxide's calculated optical permittivity. The metal's electrons screen the hole, partly on its own atom, whose gain is counted in the bands within about 1 eV of the Fermi level. Holes are made only in the metal and within about 5.5 Å of it, since in so small a cell a further one and its images can pull the oxide's conduction band down to the Fermi level. The defect has the lowest form that a search found near its site, from starts that were built by rule or proposed by learned potentials. It's named as it was built, and its bonds show what it became. Only a few of the added and near atoms have a hole. Most near ones were picked for a bond to an added atom or for the largest change of their potential in our DFT code, so they aren't typical. The Fermi level sets its charge. Its own images are removed by that model too, with the static permittivity and a charge that is fitted to the far atoms' levels. Each binding energy is calculated as a difference from the same line in a gas, and put on an absolute scale by the measured O 1s at 539.9 eV in H₂O (as given in Huang, J. Chem. Theory Comput., 20, 7990, 2024). A shift uses no measured value. Against measurements, this study's HSE06 values (r²SCAN's at metals) were off on average by 0.32 eV (28.4%) in 55 shifts of atoms at interfaces or defects (with the right sign in 50 of the 51 of 0.3 eV or more), 0.33 eV (12.1%) in 16 shifts between layers (with the right sign in 16 of the 16 of 0.3 eV or more) and 0.42 eV (42% of a typical shift of 1 eV) in 38 lines counted from another element's or from a metal's Fermi level. Our marks are 25% with nine right signs in ten for each of the first two groups, and 0.5 eV for the third. By those, the first misses. Without GeO₂'s values, whose miss led us to change Ge's PAW file, the first group was 0.29 eV (26.6%) off, and the first misses. 49 more measured values have no calculated one. A measured peak's assignment to a bonding is itself often inferred, and some were measured on another shell, as Ga's and Ge's 3d. Of the shifts in the first two groups, O's 12 were 0.50 eV (32.1%) off. As a test of the frozen core, HSE06's shifts between gas molecules were set against all-electron ΔSCF in PySCF: O 1s was, on average over 15 shifts, 0.02 eV (1%) off. Each value is one atom's, in one small model, and atoms of one bonding differ by a few tenths of an eV in a glass. The core is frozen but for the hole."], "members": [{"member": "C in place of O (built at O83), in the electrode's outer plane at interface 1: O85, 3.4 Å from the defect's centre, with bonds to two Zr and one W", "note": "With the defect, C275 lies 2.3 Å from the site of O83, on which it was put.", "r²SCAN": 0.77, "LAK": 0.82, "PBEsol": 0.67}, {"member": "Cl in place of O (built at O83), 1.5 Å into the orthorhombic Hf₀.₅Zr₀.₅O₂ from the electrode's outer plane at interface 1: O85, 2.7 Å from the defect's centre, with bonds to two Zr and one W", "note": "With the defect, 4 bonds beyond the defect's own atoms have formed or broken, so the changes include a rearrangement of the stack.", "r²SCAN": 0.41, "LAK": 0.44, "PBEsol": 0.35}, {"member": "F in place of O (built at O83), 2.4 Å into the orthorhombic Hf₀.₅Zr₀.₅O₂ from the electrode's outer plane at interface 1: O85, 2.4 Å from the defect's centre, with bonds to two Zr and one W", "r²SCAN": 0.31, "LAK": 0.33, "PBEsol": 0.25}, {"member": "H in place of O (built at O83), 1.1 Å outside the electrode's outer plane at interface 1: O85, 2.6 Å from the defect's centre, with bonds to two Zr and one W", "note": "With the defect, 6 bonds beyond the defect's own atoms have formed or broken, so the changes include a rearrangement of the stack.", "r²SCAN": 0.44, "LAK": 0.49, "PBEsol": 0.35}, {"member": "N in place of O (built at O83), in the electrode's outer plane at interface 1: O85, 3.1 Å from the defect's centre, with bonds to two Zr and one W", "note": "With the defect, N275 lies 2.3 Å from the site of O83, on which it was put; 8 bonds beyond the defect's own atoms have formed or broken, so the changes include a rearrangement of the stack.", "r²SCAN": 0.7, "LAK": 0.73, "PBEsol": 0.6}], "agreement": {"margin": 0.1, "all methods": {"on_each_member's_sign": {"agree": 5, "disagree": 0}, "on_each_pair's_order": {"agree": 6, "disagree": 0, "too_close_to_tell": 4}}, "LAK against r²SCAN": {"on_each_member's_sign": {"agree": 5, "disagree": 0}, "on_each_pair's_order": {"agree": 7, "disagree": 0, "too_close_to_tell": 3}, "mean_difference": 0.036, "mean_absolute_difference_as_percent_of_the_mean_size": 6.8, "mean_absolute_difference_in_changes_between_members_as_percent_of_their_mean_size": 6.6}, "PBEsol against r²SCAN": {"on_each_member's_sign": {"agree": 5, "disagree": 0}, "on_each_pair's_order": {"agree": 6, "disagree": 0, "too_close_to_tell": 4}, "mean_difference": -0.082, "mean_absolute_difference_as_percent_of_the_mean_size": 15.6, "mean_absolute_difference_in_changes_between_members_as_percent_of_their_mean_size": 9.9}}}, {"quantity": "the change that the defect makes in an atom's W 4f binding energy, in eV", "methods_and_checks": ["XPS binding energies by ΔSCF in VASP 6.6.1, with plane waves to 420 eV and PAW potentials, in the meta-GGA r²SCAN, the meta-GGA LAK and the GGA PBEsol, each self-consistent. A binding energy is the total energy with one core electron taken from one atom, less the ground state's, with the atoms held. The valence electrons relax about the hole. The hole is spherical and has no spin, and the other core electrons are frozen, so there are no multiplets, spin–orbit splittings, satellites or widths. The structures were relaxed beforehand in our DFT code's r²SCAN. The runs have the one k-point (¼, ¼, 0), 0.2 eV of Gaussian smearing and no spin. The electron goes to the Fermi level, so the cell stays neutral. The hole's periodic images are removed by this study's own model of a Gaussian charge between grounded plates, with the oxide's calculated optical permittivity. The metal's electrons screen the hole, partly on its own atom, whose gain is counted in the bands within about 1 eV of the Fermi level. Holes are made only in the metal and within about 5.5 Å of it, since in so small a cell a further one and its images can pull the oxide's conduction band down to the Fermi level. The defect has the lowest form that a search found near its site, from starts that were built by rule or proposed by learned potentials. It's named as it was built, and its bonds show what it became. Only a few of the added and near atoms have a hole. Most near ones were picked for a bond to an added atom or for the largest change of their potential in our DFT code, so they aren't typical. The Fermi level sets its charge. Its own images are removed by that model too, with the static permittivity and a charge that is fitted to the far atoms' levels. Each binding energy is calculated as a difference from the same line in a gas, and put on an absolute scale by the measured W 4f₇/₂ at 37.92 eV in W(CO)₆ (as given in Chen, Lawrence Berkeley Laboratory preprint LBL-11443, 1980). A shift uses no measured value. Against measurements, this study's HSE06 values (r²SCAN's at metals) were off on average by 0.32 eV (28.4%) in 55 shifts of atoms at interfaces or defects (with the right sign in 50 of the 51 of 0.3 eV or more), 0.33 eV (12.1%) in 16 shifts between layers (with the right sign in 16 of the 16 of 0.3 eV or more) and 0.42 eV (42% of a typical shift of 1 eV) in 38 lines counted from another element's or from a metal's Fermi level. Our marks are 25% with nine right signs in ten for each of the first two groups, and 0.5 eV for the third. By those, the first misses. Without GeO₂'s values, whose miss led us to change Ge's PAW file, the first group was 0.29 eV (26.6%) off, and the first misses. 49 more measured values have no calculated one. A measured peak's assignment to a bonding is itself often inferred, and some were measured on another shell, as Ga's and Ge's 3d. Of the shifts in the first two groups, W's 3 were 0.08 eV (22%) off, too small. As a test of the frozen core, HSE06's shifts between gas molecules were set against all-electron ΔSCF in PySCF: W 4f was, in one shift, 0.20 eV (5%) too large. Each value is one atom's, in one small model, and atoms of one bonding differ by a few tenths of an eV in a glass. The core is frozen but for the hole."], "members": [{"member": "C in place of O (built at O83), in the electrode's outer plane at interface 1: W67, bonded to the added C, with bonds to five W, two O and one C", "note": "With the defect, C275 lies 2.3 Å from the site of O83, on which it was put.", "r²SCAN": 0.01, "LAK": 0.05, "PBEsol": -0.06}, {"member": "Cl in place of O (built at O83), 1.5 Å into the orthorhombic Hf₀.₅Zr₀.₅O₂ from the electrode's outer plane at interface 1: W67, bonded to the added Cl, with bonds to seven W, two O and one Cl", "note": "With the defect, 4 bonds beyond the defect's own atoms have formed or broken, so the changes include a rearrangement of the stack.", "r²SCAN": -0.2, "LAK": -0.2, "PBEsol": -0.19}, {"member": "F in place of O (built at O83), 2.4 Å into the orthorhombic Hf₀.₅Zr₀.₅O₂ from the electrode's outer plane at interface 1: W67, 2.8 Å from the defect's centre, with bonds to seven W and two O", "r²SCAN": -0.12, "LAK": -0.12, "PBEsol": -0.14}, {"member": "H in place of O (built at O83), 1.1 Å outside the electrode's outer plane at interface 1: W67, bonded to the added H, with bonds to eight W, one H and one O", "note": "With the defect, 6 bonds beyond the defect's own atoms have formed or broken, so the changes include a rearrangement of the stack.", "r²SCAN": -0.39, "LAK": -0.38, "PBEsol": -0.41}, {"member": "H in place of O (built at O83), 1.1 Å outside the electrode's outer plane at interface 1: W71, bonded to the added H, with bonds to six W, two O and one H", "note": "With the defect, 6 bonds beyond the defect's own atoms have formed or broken, so the changes include a rearrangement of the stack.", "r²SCAN": 0.02, "LAK": 0.04, "PBEsol": 0.03}, {"member": "N in place of O (built at O83), in the electrode's outer plane at interface 1: W67, bonded to the added N, with bonds to six W, one N and one O", "note": "With the defect, N275 lies 2.3 Å from the site of O83, on which it was put; 8 bonds beyond the defect's own atoms have formed or broken, so the changes include a rearrangement of the stack.", "r²SCAN": -0.2, "LAK": -0.18, "PBEsol": -0.25}], "agreement": {"margin": 0.1, "all methods": {"on_each_member's_sign": {"agree": 4, "disagree": 0, "too_close_to_tell": 2}, "on_each_pair's_order": {"agree": 10, "disagree": 0, "too_close_to_tell": 5}}, "LAK against r²SCAN": {"on_each_member's_sign": {"agree": 4, "disagree": 0, "too_close_to_tell": 2}, "on_each_pair's_order": {"agree": 11, "disagree": 0, "too_close_to_tell": 4}, "mean_difference": 0.015, "mean_absolute_difference_as_percent_of_the_mean_size": 9.6, "mean_absolute_difference_in_changes_between_members_as_percent_of_their_mean_size": 9.8}, "PBEsol against r²SCAN": {"on_each_member's_sign": {"agree": 4, "disagree": 0, "too_close_to_tell": 2}, "on_each_pair's_order": {"agree": 10, "disagree": 0, "too_close_to_tell": 5}, "mean_difference": -0.0233, "mean_absolute_difference_as_percent_of_the_mean_size": 19.1, "mean_absolute_difference_in_changes_between_members_as_percent_of_their_mean_size": 21.0}}}, {"quantity": "the change that the defect makes in an atom's Zr 3d binding energy, in eV", "methods_and_checks": ["XPS binding energies by ΔSCF in VASP 6.6.1, with plane waves to 420 eV and PAW potentials, in the meta-GGA r²SCAN, the meta-GGA LAK and the GGA PBEsol, each self-consistent. A binding energy is the total energy with one core electron taken from one atom, less the ground state's, with the atoms held. The valence electrons relax about the hole. The hole is spherical and has no spin, and the other core electrons are frozen, so there are no multiplets, spin–orbit splittings, satellites or widths. The structures were relaxed beforehand in our DFT code's r²SCAN. The runs have the one k-point (¼, ¼, 0), 0.2 eV of Gaussian smearing and no spin. The electron goes to the Fermi level, so the cell stays neutral. The hole's periodic images are removed by this study's own model of a Gaussian charge between grounded plates, with the oxide's calculated optical permittivity. The metal's electrons screen the hole, partly on its own atom, whose gain is counted in the bands within about 1 eV of the Fermi level. Holes are made only in the metal and within about 5.5 Å of it, since in so small a cell a further one and its images can pull the oxide's conduction band down to the Fermi level. The defect has the lowest form that a search found near its site, from starts that were built by rule or proposed by learned potentials. It's named as it was built, and its bonds show what it became. Only a few of the added and near atoms have a hole. Most near ones were picked for a bond to an added atom or for the largest change of their potential in our DFT code, so they aren't typical. The Fermi level sets its charge. Its own images are removed by that model too, with the static permittivity and a charge that is fitted to the far atoms' levels. Each binding energy is calculated as a difference from the same line in a gas. A shift uses no measured value. Against measurements, this study's HSE06 values (r²SCAN's at metals) were off on average by 0.32 eV (28.4%) in 55 shifts of atoms at interfaces or defects (with the right sign in 50 of the 51 of 0.3 eV or more), 0.33 eV (12.1%) in 16 shifts between layers (with the right sign in 16 of the 16 of 0.3 eV or more) and 0.42 eV (42% of a typical shift of 1 eV) in 38 lines counted from another element's or from a metal's Fermi level. Our marks are 25% with nine right signs in ten for each of the first two groups, and 0.5 eV for the third. By those, the first misses. Without GeO₂'s values, whose miss led us to change Ge's PAW file, the first group was 0.29 eV (26.6%) off, and the first misses. 49 more measured values have no calculated one. A measured peak's assignment to a bonding is itself often inferred, and some were measured on another shell, as Ga's and Ge's 3d. As a test of the frozen core, HSE06's shifts between gas molecules were set against all-electron ΔSCF in PySCF: Zr 3d was, in one shift, 0.09 eV (4%) too large. Each value is one atom's, in one small model, and atoms of one bonding differ by a few tenths of an eV in a glass. The core is frozen but for the hole."], "members": [{"member": "C in place of O (built at O83), in the electrode's outer plane at interface 1: Zr94, 3.4 Å from the defect's centre, with bonds to six O", "note": "With the defect, C275 lies 2.3 Å from the site of O83, on which it was put. In r²SCAN, LAK and PBEsol the hole on Zr94 with the defect takes much of an electron from the metal, so its line is a well-screened state's, up to about 1 eV under the poorly screened one. In r²SCAN, LAK and PBEsol the hole on Zr94 in the clean stack takes much of an electron from the metal, so its line is a well-screened state's, up to about 1 eV under the poorly screened one.", "r²SCAN": 0.07, "LAK": 0.01, "PBEsol": 0.1}, {"member": "Cl in place of O (built at O83), 1.5 Å into the orthorhombic Hf₀.₅Zr₀.₅O₂ from the electrode's outer plane at interface 1: Zr95, 3.4 Å from the defect's centre, with bonds to six O", "note": "With the defect, 4 bonds beyond the defect's own atoms have formed or broken, so the changes include a rearrangement of the stack. In r²SCAN, LAK and PBEsol the hole on Zr95 with the defect takes much of an electron from the metal, so its line is a well-screened state's, up to about 1 eV under the poorly screened one. In r²SCAN, LAK and PBEsol the hole on Zr95 in the clean stack takes much of an electron from the metal, so its line is a well-screened state's, up to about 1 eV under the poorly screened one.", "r²SCAN": 0.27, "LAK": 0.32, "PBEsol": 0.21}, {"member": "F in place of O (built at O83), 2.4 Å into the orthorhombic Hf₀.₅Zr₀.₅O₂ from the electrode's outer plane at interface 1: Zr95, bonded to the added F, with bonds to six O and one F", "note": "In r²SCAN, LAK and PBEsol the hole on Zr95 with the defect takes much of an electron from the metal, so its line is a well-screened state's, up to about 1 eV under the poorly screened one. In r²SCAN, LAK and PBEsol the hole on Zr95 in the clean stack takes much of an electron from the metal, so its line is a well-screened state's, up to about 1 eV under the poorly screened one.", "r²SCAN": 0.14, "LAK": 0.14, "PBEsol": 0.13}, {"member": "H in place of O (built at O83), 1.1 Å outside the electrode's outer plane at interface 1: Zr95, 3.4 Å from the defect's centre, with bonds to seven O", "note": "With the defect, 6 bonds beyond the defect's own atoms have formed or broken, so the changes include a rearrangement of the stack. In r²SCAN, LAK and PBEsol the hole on Zr95 with the defect takes much of an electron from the metal, so its line is a well-screened state's, up to about 1 eV under the poorly screened one. In r²SCAN, LAK and PBEsol the hole on Zr95 in the clean stack takes much of an electron from the metal, so its line is a well-screened state's, up to about 1 eV under the poorly screened one.", "r²SCAN": 0.18, "LAK": 0.18, "PBEsol": 0.17}, {"member": "N in place of O (built at O83), in the electrode's outer plane at interface 1: Zr94, 3.5 Å from the defect's centre, with bonds to six O", "note": "With the defect, N275 lies 2.3 Å from the site of O83, on which it was put; 8 bonds beyond the defect's own atoms have formed or broken, so the changes include a rearrangement of the stack. In r²SCAN, LAK and PBEsol the hole on Zr94 with the defect takes much of an electron from the metal, so its line is a well-screened state's, up to about 1 eV under the poorly screened one. In r²SCAN, LAK and PBEsol the hole on Zr94 in the clean stack takes much of an electron from the metal, so its line is a well-screened state's, up to about 1 eV under the poorly screened one.", "r²SCAN": 0.04, "LAK": -0.02, "PBEsol": 0.07}], "agreement": {"margin": 0.1, "all methods": {"on_each_member's_sign": {"agree": 3, "disagree": 0, "too_close_to_tell": 2}, "on_each_pair's_order": {"agree": 2, "disagree": 0, "too_close_to_tell": 8}}, "LAK against r²SCAN": {"on_each_member's_sign": {"agree": 3, "disagree": 0, "too_close_to_tell": 2}, "on_each_pair's_order": {"agree": 5, "disagree": 0, "too_close_to_tell": 5}, "mean_difference": -0.014, "mean_absolute_difference_as_percent_of_the_mean_size": 24.3, "mean_absolute_difference_in_changes_between_members_as_percent_of_their_mean_size": 49.1}, "PBEsol against r²SCAN": {"on_each_member's_sign": {"agree": 3, "disagree": 0, "too_close_to_tell": 2}, "on_each_pair's_order": {"agree": 2, "disagree": 0, "too_close_to_tell": 8}, "mean_difference": -0.004, "mean_absolute_difference_as_percent_of_the_mean_size": 20.0, "mean_absolute_difference_in_changes_between_members_as_percent_of_their_mean_size": 38.6}}}]}